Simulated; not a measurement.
{"formula": "Ga3AlP4", "space_group": "P-43m", "property": "phonon-limited carrier mobility", "of": {"carriers": "electrons"}, "method": {"name": "Iterated Boltzmann equation with all phonons and electron–phonon matrix elements in PBEsol at the structure given, dipoles and quadrupoles included, on bands that our own script fitted to HSE06's, with spin–orbit coupling in the bands but not in the permittivities", "program": "ABINIT 10.8.3, and our DFT code for HSE06's bands", "known_error": "It leaves out defects, dopants and two-phonon scattering, and in our tests on ten mobilities it gave 0.7 to 3.2 times the measured value, and typically 1.7 times."}, "notes": ["The mobility is the ordered model's. Order can split the bands' edges, and scattering by disorder is left out, so the disordered alloy's may be several times lower.", "The remaining notes are on the crystal's structure and ground state.", "The gap in r²SCAN is typically 20 to 30% too narrow, by our tests."], "caution": "Some of these results are doubtful; see the notes after them.", "values": {"drift_mobility_300K_cm2_per_V_s": 270, "weighted_mobility_300K_cm2_per_V_s": 420, "diffusion_coefficient_300K_cm2_per_s": 7.0, "momentum_relaxation_time_300K_fs": 64, "acoustic_branches_share_of_resistance_to_nearest_5_percent": 30, "conductivity_mass_300K_in_electron_masses": 0.41, "density_of_states_mass_of_all_valleys_300K_in_electron_masses": 1.3, "effective_density_of_states_300K_1e19_per_cm3": 3.8, "modelled_seebeck_coefficient_at_1e18_per_cm3_300K_microvolt_per_K": -460, "modelled_highest_power_factor_300K_microwatt_per_cm_K2": 35, "electronic_permittivity": 8.7, "static_permittivity": 10.8, "highest_phonon_energy_meV": 56}, "structure": {"cell": {"a": 5.46}, "sites": [["Ga", "3c", 0, 0.5, 0.5], ["Al", "1a", 0, 0, 0], ["P", "4e", 0.25, 0.25, 0.25]], "relaxed_in": "r²SCAN", "starting_structure": "an ordered model of a disordered alloy, made by putting other elements into a structure from the Materials Project or the Crystallography Open Database and relaxing it with the learned potential PET-OMat"}, "ground_state": {"method": "r²SCAN", "program": "our DFT code", "energy_above_hull_meV_per_atom": 3, "magnetic_order": "none"}, "notes_on_the_results": {"notes": ["The electrons lie in six valleys near k = (0.1, 0, 0) in the cell's reciprocal vectors. The band's next minimum is 0.27 eV further from the gap, in one valley at R. The valleys' places and number are PBEsol's. The band nearest the gap holds 89% of the electrons, and the next bands hold the rest.", "The permittivities are PBEsol's, with its gap widened by 0.80 eV, as much as HSE06 widens it between PBEsol's edges. 1/ε∞ − 1/ε₀, together with the polar phonons' energy, sets how strongly those of long wavelength scatter. At shorter wavelengths the scattering keeps more of PBEsol's own screening.", "The Seebeck coefficient and the power factor are from a model with these carriers alone, in which the conductivity is a power of the energy, fitted to the Boltzmann equation's solution. The power factor is the highest within the doping that the model covers, at about 3 × 10¹⁹ per cm³. The model leaves out scattering by dopants, screening by their carriers, and phonon drag. In our tests on 19 samples of seven crystals, within the doping that it covers, the model gave 0.3 to 1.4 times the measured Seebeck coefficients, and typically 0.8 times. It gave 1.2 to 6 times four measured power factors. With a third as many wavevectors the power factor is 20% higher.", "With PBEsol's own bands (conductivity mass 0.4 mₑ) and electronic permittivity (10.1), the mobility would be about 1.1 times as high. With a third as many wavevectors for the carriers, the mobility is 10% higher, so a finer mesh would probably lower it further."]}, "run_times": {"this_property": ["ABINIT, PBEsol search for band valleys with its ground state (8 atoms, bands with spin–orbit coupling): 27 min on 32 vCPUs (AMD EPYC).", "ABINIT, PBEsol DFPT electron–phonon coupling with its ground state and iterative Boltzmann mobilities (8 atoms, 3×3×3 q-mesh, k-meshes up to 40×40×40 near the band edge, bands with spin–orbit coupling): 2.9 h on 60 vCPUs (AMD EPYC)."]}}